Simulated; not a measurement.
{"formula": "RuSeS", "space_group": "P2_13", "property": "band gap", "method": {"name": "HSE06, without phonons or spin–orbit coupling, but for the values that name the coupling", "program": "dft"}, "notes": ["HSE06's band edges were sought on its k-mesh, at points where the ground state's bands lie at or near their edges, and where its own levels pointed to a narrower gap. So a place that symmetry doesn't fix is usually taken from those bands, and is only rough.", "Coordinates of k are in the reciprocal axes of the conventional cell."], "structure": {"cell": {"a": 5.804}, "sites": [["Ru", "4a", 0.008, 0.008, 0.008], ["Se", "4a", 0.3821, 0.3821, 0.3821], ["S", "4a", 0.6151, 0.6151, 0.6151]], "relaxed_in": "r²SCAN", "starting_structure": "a calculated one from the Materials Project"}, "values": {"band_gap_eV": 1.44, "gap_type": "indirect", "valence_top_at": "near k = (0.44, 0, 0)", "conduction_bottom_at": "Γ", "least_direct_gap_eV": 1.71, "least_direct_gap_at": "Γ", "band_gap_with_spin_orbit_eV": 1.41}, "ground_state": {"method": "r²SCAN", "program": "dft", "energy_above_hull_meV_per_atom": 18, "band_gap_eV": 0.65, "magnetic_order": "none"}, "notes_on_the_results": {"notes": ["The gap with spin–orbit coupling is HSE06's, less the 0.03 eV that the coupling takes from the gap in r²SCAN on this structure."], "on_the_method": {"known_error": "In our tests on 13 compounds of Ru, Rh or Os without moments, to which it gave under 2.3 eV, HSE06's gap was always wider than the measured one, by 0.35 eV on average."}}, "run_times": {"this_property": ["HSE06 single point with band energies (12 atoms, 5×5×5 k-mesh, bands at 3 k-points): 44 s on 16 vCPUs (AMD EPYC).", "r²SCAN+SOC single point with band energies (12 atoms, 5×5×5 k-mesh, with a search for the band edges over many further k-points): 31 s on 16 vCPUs (AMD EPYC).", "Together these used 20 vCPU-minutes.", "Of these, the runs added for a study of the band edges with spin–orbit coupling (methods run: r²SCAN+SOC) used 8.3 vCPU-minutes.", "A calculation may also rest on runs that weren't added for it."]}}